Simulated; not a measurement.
{"material": "amorphous Al₄₂Si₃₆Hf₂₂ oxynitride with 21% N", "family": "amorphous high-κ oxides", "design": {"base": "Al", "second": "Si", "second_percent": 36, "third": "Hf", "third_percent": 22, "fourth": null, "fourth_percent": 0, "nitrogen": 21}, "nominal_atomic_percent": {"Al": 16.03, "Hf": 8.4, "N": 12.98, "O": 48.85, "Si": 13.74}, "method": "One cell of this glass, which learned potentials quenched from the melt and DFT then relaxed. One cell's values scatter about the glass's. Springs kept the hot anions from pairing. So fast a quench leaves more disorder than a real glass has, and the composition may really crystallise or unmix. VASP then calculated the cells in r²SCAN+rVV10 at one k-point, without spin. A cell counts as relaxed if no force is over 0.15 eV/Å. A learned potential proposes how the ions follow a strain or a field, and directions in which it slides are pinned. That can leave one cell's modulus a fifth too high. The moduli are Voigt's averages, an upper bound. Neighbours are counted within 1.32 times the cation's usual distance to its three nearest anions, and their means are over the cations. The mean bond length averages each kind of bond's median. The formation energy is from the elements' crystals and molecules, whose runs had their own cutoff and k-meshes, with no correction. The electrons' responses are plain r²SCAN's. The spectrum is of independent electrons on a finer mesh, with the empty bands raised by HSE06's shift. Tauc's line is fitted where α is 30,000 to 200,000 per cm, and no gap is given where it ends well below the cells' lowest transitions. The index is at 633 nm, from ε∞ in a finite field, with that spectrum's dispersion.", "check_against_measurements": {"summary": "Against measurements on dense films and bulk glasses of oxides and oxynitrides, this method's mean error, and its root-mean-square error in a change, were: density 1% low and 5% (45 cases); Young's modulus 18% low and 21% (29 cases); index 1% high and 3% (34 cases); dielectric constant κ 3% low and 37% (76 cases); Tauc gap 13% low and 23% (31 cases, and 1 with no value). Over amorphous materials of all sorts, they were 1% high and 2% for 50 bond lengths, and 1% high and 13% for 53 coordination numbers. No formation energy or thermal conductivity was compared.", "properties": {"density": {"bar": "met", "least_change_taken_as_resolved": "12%"}, "Young's modulus": {"bar": "missed, with an error in a change of 21% (23% among films), against a bar of 11% and 64% for predicting no change", "least_change_taken_as_resolved": "26%"}, "refractive index": {"bar": "missed, with an error in a change of 4.1% among films, against a bar of 3.5% and 19% for predicting no change", "least_change_taken_as_resolved": "7%"}, "dielectric constant κ": {"bar": "missed, with an error in a change of 37% (45% among films), against a bar of 15% and 90% for predicting no change", "least_change_taken_as_resolved": "57%"}, "Tauc gap": {"bar": "missed, with an error in a change of 23%, against a bar of 9% and 39% for predicting no change", "least_change_taken_as_resolved": "26%"}, "mean bond length": {"bar": "missed, with an error in a change of 2.7% among films, against a bar of 2% and 22% for predicting no change", "least_change_taken_as_resolved": "4%"}, "mean coordination number": {"bar": "missed, with an error in a change of 13% (15% among films), against a bar of 10% and 69% for predicting no change", "least_change_taken_as_resolved": "17%"}}}, "atoms_in_the_cell": {"Al": 16, "Hf": 9, "N": 14, "O": 49, "Si": 14}, "density_g_per_cm3": 4.591, "youngs_modulus_gpa": 129.984, "mean_coordination": 4.59, "mean_bond_length_angstrom": 1.87, "formation_energy_ev_per_atom": -2.76, "static_dielectric_constant": 9.701, "refractive_index": 1.835, "tauc_gap_ev": 4.612, "bulk_modulus_gpa": 94.662, "shear_modulus_gpa": 51.129, "electronic_dielectric_constant": 3.285, "hse06_gap_between_levels_at_gamma_ev": 4.565, "failures": [], "structure_from_the_learned_potential": {"cubic_cell_side_angstrom": 10.765, "positions_angstrom": {"Al": [[9.349, 2.645, 7.529], [5.492, 8.99, 8.103], [3.862, 3.661, 8.38], [10.077, 4.67, 9.652], [9.394, 7.019, 4.941], [1.523, 5.931, 4.049], [5.54, 6.123, 8.046], [8.227, 9.013, 0.193], [5.296, 9.542, 3.163], [0.839, 7.129, 10.209], [3.771, 0.714, 8.784], [7.22, 4.726, 9.57], [4.239, 1.481, 2.483], [9.704, 0.568, 0.935], [10.603, 4.005, 2.134], [10.581, 5.752, 7.168]], "Hf": [[10.092, 10.019, 8.505], [4.432, 0.278, 5.912], [6.739, 1.747, 4.024], [1.079, 1.958, 9.771], [8.726, 9.858, 3.702], [6.286, 7.52, 5.217], [2.577, 8.765, 8.314], [2.436, 4.57, 0.673], [2.495, 10.618, 0.799]], "N": [[7.854, 7.452, 1.2], [7.33, 6.006, 8.373], [2.028, 7.774, 3.877], [3.972, 10.035, 7.634], [4.526, 7.522, 8.853], [4.687, 9.055, 4.912], [9.196, 5.148, 2.383], [2.112, 0.333, 9.441], [2.767, 7.584, 6.519], [2.523, 6.387, 10.615], [6.721, 8.137, 7.062], [6.425, 10.524, 8.544], [6.412, 5.346, 2.489], [5.803, 2.428, 2.332]], "O": [[9.214, 10.472, 10.244], [0.621, 1.306, 5.396], [6.573, 9.627, 0.292], [4.155, 10.434, 2.205], [10.167, 4.171, 7.923], [10.673, 2.762, 3.321], [8.787, 5.498, 10.504], [5.095, 7.03, 0.745], [0.333, 3.905, 0.25], [7.63, 3.493, 4.046], [0.133, 5.946, 5.338], [0.819, 9.853, 7.001], [8.752, 10.401, 7.069], [7.012, 1.394, 10.536], [10.409, 1.462, 8.443], [6.791, 10.514, 3.361], [5.377, 4.484, 8.88], [2.51, 10.169, 5.163], [2.84, 1.765, 1.509], [10.124, 7.806, 3.415], [0.586, 0.991, 0.678], [8.681, 8.391, 9.111], [0.744, 8.627, 9.27], [3.221, 8.891, 10.527], [8.88, 1.048, 4.237], [7.893, 6.026, 4.645], [2.627, 3.357, 9.682], [8.134, 8.411, 4.862], [4.589, 0.561, 10.333], [6.808, 3.865, 0.375], [4.545, 1.436, 4.286], [4.276, 4.361, 1.185], [7.732, 2.014, 7.553], [0.128, 9.856, 4.303], [9.07, 9.938, 1.788], [8.561, 3.335, 9.571], [2.912, 5.334, 4.881], [5.061, 6.099, 6.251], [10.531, 7.028, 0.788], [0.262, 6.072, 8.913], [1.355, 4.97, 2.494], [9.341, 7.078, 6.868], [6.424, 0.567, 5.935], [8.981, 2.174, 1.206], [5.931, 7.904, 3.035], [1.21, 9.456, 1.893], [3.083, 4.951, 7.486], [4.035, 2.023, 7.624], [9.596, 3.003, 5.835]], "Si": [[8.045, 7.432, 7.918], [7.898, 2.618, 0.125], [3.91, 7.392, 10.466], [0.761, 8.653, 3.203], [7.365, 0.479, 7.34], [6.345, 6.94, 1.773], [7.838, 4.947, 3.397], [3.018, 8.502, 5.073], [10.129, 2.114, 4.658], [6.146, 0.118, 10.162], [3.373, 5.962, 6.276], [0.956, 10.535, 5.553], [9.112, 6.333, 1.126], [5.737, 3.971, 1.703]]}}, "structure_relaxed_by_dft": {"cubic_cell_side_angstrom": 10.726, "positions_angstrom": {"Al": [[9.292, 2.648, 7.528], [5.459, 8.946, 8.07], [3.853, 3.646, 8.335], [10.05, 4.664, 9.618], [9.369, 7.0, 4.937], [1.521, 5.903, 4.028], [5.551, 6.102, 7.989], [8.196, 8.988, 0.203], [5.268, 9.522, 3.152], [0.842, 7.115, 10.196], [3.748, 0.702, 8.751], [7.194, 4.696, 9.517], [4.207, 1.507, 2.474], [9.685, 0.564, 0.927], [10.565, 3.963, 2.128], [10.568, 5.726, 7.145]], "Hf": [[10.041, 9.971, 8.471], [4.365, 0.367, 5.927], [6.714, 1.73, 4.029], [1.057, 1.969, 9.693], [8.706, 9.807, 3.684], [6.269, 7.498, 5.19], [2.555, 8.715, 8.283], [2.432, 4.519, 0.681], [2.491, 10.609, 0.769]], "N": [[7.83, 7.429, 1.215], [7.344, 5.948, 8.301], [2.025, 7.748, 3.848], [3.947, 9.985, 7.608], [4.513, 7.47, 8.812], [4.677, 9.028, 4.897], [9.169, 5.115, 2.387], [2.086, 0.337, 9.374], [2.755, 7.544, 6.482], [2.513, 6.354, 10.593], [6.69, 8.094, 7.047], [6.383, 10.481, 8.526], [6.387, 5.326, 2.504], [5.797, 2.41, 2.322]], "O": [[9.154, 10.462, 10.195], [0.614, 1.309, 5.42], [6.544, 9.61, 0.335], [4.116, 10.424, 2.207], [10.215, 4.126, 7.913], [10.647, 2.728, 3.321], [8.754, 5.474, 10.473], [5.088, 6.995, 0.731], [0.328, 3.876, 0.248], [7.607, 3.468, 4.057], [0.146, 5.915, 5.317], [0.795, 9.769, 6.964], [8.7, 10.347, 7.03], [6.949, 1.422, 10.474], [10.349, 1.426, 8.393], [6.775, 10.474, 3.342], [5.372, 4.456, 8.826], [2.503, 10.149, 5.15], [2.822, 1.821, 1.487], [10.077, 7.787, 3.411], [0.593, 1.005, 0.647], [8.642, 8.355, 9.097], [0.733, 8.618, 9.275], [3.215, 8.861, 10.479], [8.848, 1.033, 4.253], [7.869, 6.007, 4.646], [2.629, 3.335, 9.624], [8.106, 8.39, 4.871], [4.543, 0.559, 10.311], [6.796, 3.868, 0.374], [4.513, 1.467, 4.269], [4.279, 4.358, 1.163], [7.676, 2.01, 7.52], [0.13, 9.841, 4.259], [9.066, 9.886, 1.771], [8.542, 3.313, 9.516], [2.925, 5.302, 4.831], [5.057, 6.061, 6.212], [10.501, 7.006, 0.816], [0.253, 6.076, 8.89], [1.354, 4.936, 2.482], [9.339, 7.071, 6.845], [6.365, 0.56, 5.92], [8.948, 2.163, 1.211], [5.894, 7.88, 3.022], [1.204, 9.43, 1.854], [3.064, 4.917, 7.438], [4.018, 1.996, 7.553], [9.539, 3.018, 5.833]], "Si": [[8.025, 7.401, 7.885], [7.87, 2.609, 0.123], [3.896, 7.354, 10.421], [0.763, 8.62, 3.163], [7.321, 0.469, 7.316], [6.323, 6.912, 1.773], [7.816, 4.922, 3.405], [3.022, 8.475, 5.045], [10.083, 2.113, 4.67], [6.108, 0.119, 10.141], [3.369, 5.931, 6.233], [0.942, 10.489, 5.533], [9.078, 6.305, 1.139], [5.727, 3.955, 1.704]]}}, "run_times": ["melt and quench on the learned potential PET-MAD-S 1.6 (with VASP's single points, to correct its pressure), 6 runs (97 to 102 atoms): 4,806 to 5,328 s each on 4 vCPUs (AMD EPYC).", "r²SCAN+rVV10 relaxation in VASP, 6 runs (97 to 102 atoms): 214 to 537 s each on 16 vCPUs (AMD EPYC, Intel Xeon).", "r²SCAN response to a field in VASP, 4 runs (100 to 102 atoms): 804 to 1,697 s each on 16 vCPUs (AMD EPYC, Intel Xeon).", "r²SCAN+rVV10 force constants in VASP, 4 runs (100 to 102 atoms): 404 to 548 s each on 16 vCPUs (AMD EPYC, Intel Xeon).", "r²SCAN+rVV10 elastic constants in VASP, 6 runs (97 to 102 atoms): 820 to 1,066 s each on 16 vCPUs (AMD EPYC, Intel Xeon).", "HSE06 levels in VASP, 4 runs (100 to 102 atoms): 183 to 215 s each on 16 vCPUs (AMD EPYC).", "r²SCAN optical spectrum in VASP, 4 runs (100 to 102 atoms): 332 to 666 s each on 16 vCPUs (AMD EPYC, Intel Xeon)."]}